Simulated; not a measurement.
{"formula": "Ti12Al3Si", "space_group": "Pmmm", "property": "magnetic ground state among collinear orders", "method": {"name": "r²SCAN", "program": "dft", "known_error": "On metals with no moment on V to Ni or in an f shell in our tests, it told rightly whether a magnet has a net moment or is an antiferromagnet in 4 of 7, gave moments to 7 of 18 that have no magnetic order, and made weak magnets' moments several times too large. Its competing phases and elements may have used any of our builds. Put on one zero, their energies agreed within 0.13 meV per atom in nine of ten, but about one magnetic run in fifty ended in another state."}, "notes": ["The moments are spins alone, and a site's is that within a sphere whose radius is about 0.4 of its atom's shortest bond.", "A label such as Ti1 counts that element's sites, in the structure's order.", "The polarisation is averaged over about 0.1 eV.", "r²SCAN can give a metal moments that are too large, or that the real one lacks, and can choose the wrong order."], "caution": "Some of these results are doubtful; see the notes after them.", "structure": {"cell": {"a": 5.115, "b": 5.088, "c": 10.151}, "sites": [["Ti", "2m", 0, 0.2494, 0], ["Ti", "2n", 0, 0.2529, 0.5], ["Ti", "2s", 0.5, 0, 0.1241], ["Ti", "2s", 0.5, 0, 0.3764], ["Ti", "4x", 0.2527, 0.5, 0.2552], ["Al", "1f", 0.5, 0.5, 0], ["Al", "2q", 0, 0, 0.2513], ["Si", "1h", 0.5, 0.5, 0.5]], "relaxed_in": "r²SCAN", "starting_structure": "a calculated one from the Alexandria database"}, "values": {"magnetic_order": "ferrimagnetic", "kind_of_order_is_decided_in_this_method": false, "net_moment_μB_per_formula_unit": 1.05, "magnetisation_T": 0.047, "site_moments_μB": {"Ti1": 0.05, "Ti2": 0.15, "Ti3": [0.67, -0.55], "Ti4": [0.32, -0.32], "Ti5": [0.67, -0.6], "Si": [0.04, -0.04]}, "spin_polarisation_at_fermi_level_percent": 7, "list_of_orders": [{"order": "spins opposed in none of the Ti4–Ti4 pairs at 2.51 Å, all of the Ti3–Ti3 pairs at 2.57 Å and all of the Ti3–Ti4 pairs at 2.58 Å (0.3 to 0.7 μB on only 2/3 of the Ti)", "energy_meV_per_magnetic_atom": -8.2}, {"order": "parallel spins (0.7 μB on Ti)", "energy_meV_per_magnetic_atom": 0}, {"order": "spins opposed in none of the Ti4–Ti4 pairs at 2.51 Å, all of the Ti2–Ti2 pairs at 2.51 Å, none of the Ti3–Ti3 pairs at 2.57 Å and all of the Ti3–Ti4 pairs at 2.58 Å (0.6 μB on only 2/3 of the Ti)", "energy_meV_per_magnetic_atom": 0.1}, {"order": "spins opposed in all of the Ti4–Ti4 pairs at 2.51 Å, none of the Ti2–Ti2 pairs at 2.51 Å, none of the Ti3–Ti3 pairs at 2.57 Å and all of the Ti3–Ti4 pairs at 2.58 Å (0.3 to 0.6 μB on only 2/3 of the Ti)", "energy_meV_per_magnetic_atom": 5.6}]}, "ground_state": {"method": "r²SCAN", "program": "dft", "energy_above_hull_meV_per_atom": 72}, "notes_on_the_results": {"notes": ["By their coarse meshes of k-points, the list's energies can be several meV off.", "The magnetic order is undecided, since the lowest states are too close to rank with confidence. One of them has a net moment of 2.8 μB per formula unit, and the values are for another. Spins are opposed in all of the Ti3–Ti3 pairs at 2.52 Å and in none of the Ti5–Ti5 pairs at 2.53 Å.", "This is the lowest state found from 50 collinear starts. The list's distances and energies, per magnetic atom, are from rougher runs with fewer k-points, on the structure relaxed from parallel spins. The order that ends lowest has none of Ti4–Ti4 at 2.51 Å, none of Ti2–Ti2 at 2.51 Å, all of Ti3–Ti3 at 2.57 Å, all of Ti3–Ti4 at 2.58 Å and half of Ti2–Ti5 at 3.09 Å opposed. With the two compared states relaxed and with the full k-points, this state lies 11.4 meV per magnetic atom below parallel spins. The list leaves out further states, from +3.8 up. The atoms that count as magnetic here are half of the Ti.", "In its magnetic order, a distortion shifts atoms by up to 0.01 Å, which is averaged out in the structure that is given."]}}